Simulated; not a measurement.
{"formula": "Ta6RuRh5", "space_group": "Immm", "property": "relaxed structure and formation energy", "method": {"name": "r²SCAN", "program": "dft", "known_error": "On alloys and other crystals with few anions or none in our tests, it missed measured formation enthalpies by 0.05 eV per atom and volumes by 1.5% on average. Its competing phases and elements may have used any of our builds. Put on one zero, their energies agreed within 0.13 meV per atom in nine of ten, but about one magnetic run in fifty ended in another state."}, "notes": ["A learned potential took the relaxation's first steps, and DFT finished it. No distortion of lower symmetry was looked for, except any that an order of spins or orbitals brings, so the crystal may be unstable against one.", "The values with spin–orbit coupling rest on a further run, with no atom moved. All the others leave it out.", "The hull is built from a list of measured and predicted phases of these elements, in the same method. Most of those were relaxed by a learned potential and then loosely by DFT, which in a few left the potential's cell as it was.", "In our tests the cohesive energies of 22 transition metals missed by 0.4 eV per atom on average, and a compound carries its elements' errors in proportion.", "The states at the Fermi level are averaged over about 0.1 eV.", "A label such as Ta1 counts that element's sites, in the structure's order.", "The formation energy is relative to bcc Ta, hcp Ru and fcc Rh.", "Our list of phases has no other structure of this formula, so none was compared."], "values": {"formation_energy_eV_per_atom": -0.463, "energy_above_hull_meV_per_atom": 46, "cohesive_energy_eV_per_atom": 7.23, "band_gap_eV": 0.0, "states_at_fermi_level_per_eV_per_atom": 0.76, "unenhanced_sommerfeld_coefficient_mJ_per_K2_per_mol_of_atoms": 1.79, "density_g_per_cm3": 15.05, "volume_Å3_per_atom": 15.64, "magnetic_order": "none", "formation_energy_with_spin_orbit_eV_per_atom": -0.468, "band_gap_with_spin_orbit_eV": 0.0, "states_at_fermi_level_with_spin_orbit_per_eV_per_atom": 0.75, "dimensions_of_bonding": 3, "is_polar": false, "nearest_neighbours_Å": {"Ta–Rh": 2.75, "Ta–Ru": 2.75}, "neighbours": {"Ta1": "2 Ru at 2.75 Å, 6 Rh (2 at 2.78, 2 at 2.79 and 2 at 2.80 Å) and 4 Ta at 2.87 Å [cuboctahedron]", "Ta2": "1 Ru at 2.75 Å, 7 Rh at 2.75 to 2.79 Å and 4 Ta (2 at 2.87 and 2 at 2.89 Å) [cuboctahedron]", "Ru": "8 Ta at 2.75 Å and 4 Rh at 2.92 Å [cuboctahedron]", "Rh1": "8 Ta (4 at 2.78 and 4 at 2.80 Å) and 4 Rh at 2.86 Å [cuboctahedron]", "Rh2": "8 Ta (2 at 2.75, 4 at 2.76 and 2 at 2.79 Å), 2 Rh at 2.86 Å and 2 Ru at 2.92 Å [cuboctahedron]", "Rh3": "8 Ta (4 at 2.78 and 4 at 2.79 Å) and 4 Rh at 2.86 Å [cuboctahedron]"}, "lowest_mixture_of_other_formulas": [{"formula": "TaRh2", "space_group": "I4_1/amd", "share_of_atoms": 0.5, "formation_energy_eV_per_atom": -0.633, "structure_is_from": "our own calculations"}, {"formula": "Ta3Rh", "space_group": "Pm-3n", "share_of_atoms": 0.333, "formation_energy_eV_per_atom": -0.364, "structure_is_by_analogy": true}, {"formula": "TaRu", "space_group": "P2/m", "share_of_atoms": 0.167, "formation_energy_eV_per_atom": -0.429, "structure_is_from": "our own calculations"}], "energy_above_that_mixture_meV_per_atom": 46}, "structure": {"cell": {"a": 4.076, "b": 7.546, "c": 12.203}, "sites": [["Ta", "4g", 0, 0.2451, 0], ["Ta", "8l", 0, 0.2528, 0.334], ["Ru", "2b", 0, 0.5, 0.5], ["Rh", "2c", 0.5, 0.5, 0], ["Rh", "4i", 0, 0, 0.1712], ["Rh", "4j", 0.5, 0, 0.3353]], "relaxed_in": "r²SCAN", "before_relaxation": {"source": "a calculated one from the Alexandria database", "space_group": "Immm", "cell": {"a": 4.077, "b": 7.608, "c": 12.37}, "sites": [["Ta", "4g", 0, 0.245, 0], ["Ta", "8l", 0, 0.2526, 0.334], ["Ru", "2b", 0, 0.5, 0.5], ["Rh", "2c", 0.5, 0.5, 0], ["Rh", "4i", 0, 0, 0.1708], ["Rh", "4j", 0.5, 0, 0.3351]]}}, "notes_on_the_results": {"notes": ["No lower state came from starting with parallel or opposed spins."]}, "run_times": {"relaxation_and_ground_state": ["The learned potential PET-MAD, first guess at the structure, which DFT may not use (12 atoms): 10 s on 4 vCPUs (AMD EPYC).", "r²SCAN single point, 17 runs (12 atoms): from 12 s (189 k-points, light settings) to 38 s (189 k-points, spin-polarised, light settings) on 4 vCPUs, summing to 7.5 min.", "r²SCAN single point, 4 runs: from 12 s (12 atoms, 540 k-points) to 22 s (24 atoms, 96 k-points, spin-polarised, light settings) on 16 vCPUs (AMD EPYC), summing to 70 s.", "r²SCAN relaxation, 2 runs (12 atoms, 5 steps): 11 s (189 k-points) and 20 s (540 k-points) on 16 vCPUs (AMD EPYC).", "r²SCAN single point with band energies (12 atoms, 288 k-points, bands at 193 k-points): 19 s on 16 vCPUs (AMD EPYC).", "r²SCAN single point with density of states (12 atoms, 128 k-points, 1,024-point k-mesh for the density of states): 11 s on 16 vCPUs (AMD EPYC).", "r²SCAN+SOC single point with density of states (12 atoms, 128 k-points, 1,024-point k-mesh for the density of states): 36 s on 16 vCPUs (AMD EPYC).", "Together these used 75 vCPU-minutes."]}}